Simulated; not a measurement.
{"material": "amorphous Si₈₄Ta₁₆ oxynitride with 40% N", "family": "silicate, aluminate and oxynitride glasses", "design": {"Al": 0, "Mg": 0, "Sr": 0, "La": 0, "Y": 0, "Sc": 0, "Ta": 16, "Ti": 0, "nitrogen": 40}, "nominal_atomic_percent": {"Si": 30.73, "Ta": 5.85, "O": 38.05, "N": 25.37}, "method": "A learned potential (a NEP fitted to r²SCAN) cooled 16 melts of about 400 atoms from 4144 K at 7 K/ps in LAMMPS. Anions were kept from pairing in the melts, and any percentage of N in the name is of the anions. The densities and neighbours are the potential's, at 300 K, over the 16 that stayed amorphous. The mean coordination counts the anions around a cation, which lie within 2.1 Å of Si and 2.6 Å of Ta, or 0.1 Å more for nitrogen. The neighbours are counted in the same way. The rest are means over small cells, which the potential quenched faster. r²SCAN in the DFT code relaxed the atoms without spin, in a cell whose volume the potential had set, and HSE06 was run on the result. A gap lies between a cell's highest filled and lowest empty levels at Γ, so tail and defect states count. The formation energy is from the elements' crystals and O₂ and N₂ molecules, with no correction. The quench is many orders of magnitude faster than any real melt's, and the glass has no hydrogen or pores, so a deposited film may be denser or lighter. This composition may crystallise, unmix or lose nitrogen when it is really melted.", "check_against_measurements": {"summary": "This method's density was compared with 56 measurements on bulk silicate, aluminate and oxynitride glasses, of which 23 were new after the potential's last refit. It was 4% low on average and 11% low at worst, in the only glass with Ta, and a change between two glasses was off by 3.7% (root mean square). Only one glass had Ti, and every one with nitrogen also had Mg, Sr, Sc, Y or La. The number density is the same quantity over the known mean mass, so it has the same errors. No deposited film was compared, and nor was any gap, formation energy or coordination number.", "properties": {"density": {"bar": "met", "least_change_taken_as_resolved": "8%"}, "number density": {"bar": "met", "least_change_taken_as_resolved": "8%"}}}, "density_g_per_cm3": {"mean": 3.631, "standard_error": 0.02}, "atoms_per_nm3": {"mean": 75.727, "standard_error": 0.367}, "mean_coordination": {"mean": 4.174, "standard_error": 0.007}, "formation_energy_ev_per_atom": {"mean": -2.039, "standard_error": 0.008}, "r2scan_gap_ev": {"mean": 2.271, "standard_error": 0.161}, "hse06_gap_ev": {"mean": 3.184, "standard_error": 0.173}, "each_glass_density_g_per_cm3": [3.619, 3.556, 3.612, 3.605, 3.771, 3.6, 3.548, 3.68, 3.59, 3.641, 3.577, 3.496, 3.618, 3.666, 3.815, 3.701], "neighbours": {"Si": {"O": {"number": 2.105, "distance_angstrom": 1.637}, "N": {"number": 1.899, "distance_angstrom": 1.736}}, "Ta": {"O": {"number": 2.315, "distance_angstrom": 1.989}, "N": {"number": 2.752, "distance_angstrom": 2.049}}}, "small_cells": {"asked": 6, "relaxed": 6, "with_hse06": 6, "whose_relaxation_ended_early": 0, "with_crystalline_order": 0}, "run_times": ["a learned potential's quench at 7 K/ps in LAMMPS, 4 melts to a run, 4 runs (399 to 402 atoms): 4,352 to 4,976 s each on 4 vCPUs (AMD EPYC).", "a learned potential's quench of 6 small cells in LAMMPS (82 atoms): 302 s on 4 vCPUs (AMD EPYC).", "r²SCAN relaxation, 6 runs (79 to 82 atoms): 30 to 70 s each on 16 vCPUs (AMD EPYC).", "r²SCAN single point, 6 runs (79 to 82 atoms): 8 to 11 s each on 16 vCPUs (AMD EPYC).", "HSE06 single point, 6 runs (79 to 82 atoms): 18 to 29 s each on 16 vCPUs (AMD EPYC)."]}